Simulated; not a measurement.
{"material": "amorphous SiO₂/largely crystalline HfO₂ with an oxide layer of 75% Th and 25% Sr", "family": "dipole layers between amorphous silica and largely crystalline hafnia", "design": {"dopant": "Sr", "codopant": "Th", "share": 75}, "added_cations_1e14_per_cm2": {"Sr": 1.81, "Th": 5.44}, "method": "Learned potentials made this structure. NEP89 quenched the two films, and PET-MAD relaxed them, and then, with every mass set to 25 u, melted the middle of the stack at 5000 K, held it at 3200 K for 4.5 ps, cooled it to 1400 K in 9 ps and then to 100 K, and relaxed it. r²SCAN at 500 eV (PAW, Γ point, dipole correction) then relaxed it for up to 12 steps, towards 0.12 eV/Å. Atoms tagged 0 stayed where the potentials put them, and those tagged 2 moved as one body. The undoped stacks' and crystalline oxides' values were calculated beforehand in the DFT code, with the same PAW files. A threshold shift is the vacuum step of a blank, which is the same stack with a layer of HfO₂, less this stack's.", "check_against_measurements": "This method missed its check: for six elements, differences between mean shifts were 0.32 V off, where 0.25 was allowed and predicting no change gives 0.44. That supports a large change's direction, and not its size. The other quantities are unchecked. Measured with Sr alone, in other stacks: the most negative of five caps of unknown dose (Kirsch et al., Applied Physics Letters, 2008), whose shifts were 0.25 to 0.6 V in size (Sivasubramani et al., VLSI Symposium 2007). No measured shift was compared for Th.", "limits": "There is no silicon channel, gate metal or fixed charge, and the layer was put at the interface by hand. The potentials have no explicit long-range electrostatics. PET-MAD's energies favour large dipoles more than r²SCAN's do, so it probably exaggerates differences between layers. The slab's free faces can set its gap. The melt's height is fixed by an assumed volume for each oxide, which the added thickness mostly repeats.", "note": "This is one small glass. Its step scatters from glass to glass by 0.6 to 1.2 V, depending on the layer, so only the mean of many is a prediction. A state's shares are as the DFT code divides it among the atoms, and another division would give other shares.", "zero_of_the_shifts": "The blank only adds HfO₂ to HfO₂, which should shift nothing, yet its vacuum step lies 0.26 ± 0.05 V from that of the stack with no layer, for an unknown cause. So the zero of these shifts is unsure by about that much, and those from the blank were mostly more negative than the measured ones.", "threshold_shift_of_all_cells_V": {"mean": -0.555, "standard_error": 0.072, "cells": 128, "mean_from_the_stack_with_no_layer": -0.291}, "r2SCAN": {"vacuum_step_hafnia_less_silica_eV": -0.988, "slab_gap_eV": 4.275, "highest_filled_state_shares": {"O": 0.93, "Si": 0.0, "Hf": 0.02, "Th": 0.04, "Sr": 0.0}, "lowest_empty_state_shares": {"O": 0.39, "Si": 0.0, "Hf": 0.6, "Th": 0.0, "Sr": 0.0}, "threshold_shift_V": 0.019, "largest_force_left_eV_per_angstrom": 0.143, "dopants": {"Sr": {"effective_coordination_number": 6.24, "oxygen_bond_angstrom": 2.689, "share_of_its_oxygens_on_Si": 0.18, "share_of_its_oxygens_on_Hf": 0.88}, "Th": {"effective_coordination_number": 5.31, "oxygen_bond_angstrom": 2.332, "share_of_its_oxygens_on_Si": 0.5, "share_of_its_oxygens_on_Hf": 0.46}}, "Si_O_Si_bridges": 38, "oxygens_on_one_Si": 20, "O_O_bonds": 0}, "structure_from_the_learned_potentials": {"cell_angstrom": [10.5, 10.5, 30.0], "elements": "O O O Si O O Si O O Si Si Si O O Si Si O Si O Si O Si Si Si O O Si O Si O O O Si Si O O Si O O Si O O Si O O O O O O O O O O Si O Si Si O O Si O O O O O O O O Si O O O O Hf Hf O O O O O O O O Hf Hf O O Hf O O O Hf O O O O Hf Hf O O O O Hf O Hf O O O Hf O Hf Hf O O O O O Hf Hf Hf O O O Hf Hf O O Hf O Hf O O O Hf O Hf O O O O Hf O Hf O O O O O Th Sr O Th Th Th O Th O O O O Sr O O Th O O", "tags": "0110111100111100010000100000110111010111101111010000110011100111100010102121122122212112121111111122221112222122121112211221221112222211211222111111111111111111111111", "positions_angstrom": [[9.99, 1.163, 5.502], [7.412, 9.792, 11.095], [3.743, 4.902, 10.394], [6.334, 0.602, 7.292], [0.092, 8.631, 9.394], [10.272, 4.301, 12.518], [0.803, 3.663, 11.445], [1.508, 9.118, 11.569], [8.33, 4.993, 7.995], [7.31, 4.896, 9.259], [10.462, 1.577, 9.363], [4.161, 8.642, 9.878], [9.877, 8.33, 13.649], [10.366, 2.781, 10.433], [10.016, 8.405, 7.883], [2.273, 7.023, 7.112], [2.165, 5.665, 6.214], [8.167, 6.088, 11.118], [5.89, 4.426, 8.578], [10.462, 2.546, 6.291], [2.137, 4.033, 8.284], [7.879, 7.685, 6.069], [6.768, 9.684, 18.443], [8.198, 4.75, 6.378], [9.816, 9.944, 7.382], [5.176, 10.099, 6.74], [4.969, 8.501, 6.962], [7.59, 0.715, 6.274], [6.072, 9.676, 11.988], [7.055, 6.392, 9.951], [8.616, 7.689, 7.506], [5.883, 9.733, 17.088], [6.293, 6.697, 13.165], [10.423, 0.814, 14.61], [2.608, 6.528, 8.637], [7.267, 1.871, 10.888], [9.007, 10.452, 6.057], [5.982, 6.651, 14.709], [5.827, 0.322, 13.086], [7.664, 0.535, 10.078], [6.986, 8.044, 18.721], [3.49, 7.952, 6.518], [0.396, 5.352, 15.799], [7.727, 6.06, 12.686], [9.205, 0.643, 9.663], [9.546, 6.782, 10.943], [8.546, 9.016, 5.305], [1.975, 2.699, 11.978], [6.987, 0.029, 8.657], [0.841, 7.789, 7.161], [8.214, 6.169, 5.535], [1.482, 3.083, 5.931], [4.0, 7.399, 10.871], [3.919, 5.976, 11.608], [6.249, 7.796, 6.224], [5.566, 3.624, 7.179], [2.446, 5.114, 9.44], [7.706, 1.767, 16.619], [1.218, 0.615, 9.731], [2.477, 4.132, 6.699], [10.492, 2.224, 7.874], [1.303, 0.254, 14.014], [4.774, 9.789, 10.922], [2.762, 9.193, 9.29], [1.086, 0.827, 17.93], [5.664, 2.043, 7.492], [4.088, 3.887, 6.551], [4.992, 8.235, 8.551], [1.333, 9.506, 10.012], [6.736, 4.058, 6.131], [1.246, 5.01, 10.537], [9.41, 3.754, 5.948], [3.509, 0.34, 22.681], [8.242, 0.479, 20.53], [2.097, 5.596, 23.166], [7.478, 3.8, 18.95], [4.884, 8.576, 20.627], [8.718, 2.098, 24.645], [8.72, 9.094, 24.647], [2.221, 5.522, 21.072], [0.982, 0.347, 22.881], [6.233, 3.848, 22.881], [0.66, 9.097, 24.692], [6.248, 7.388, 16.616], [10.013, 0.346, 24.273], [3.26, 0.068, 19.053], [8.293, 10.321, 18.47], [2.098, 9.096, 23.166], [4.742, 2.497, 20.38], [8.718, 5.598, 24.648], [2.607, 7.348, 18.959], [1.277, 0.25, 19.927], [9.757, 6.49, 19.741], [1.701, 4.404, 16.035], [7.304, 5.597, 21.053], [2.118, 3.59, 18.771], [3.684, 6.985, 20.56], [6.271, 3.836, 20.424], [8.761, 7.341, 22.688], [3.468, 9.094, 24.639], [8.761, 0.342, 22.69], [0.659, 2.097, 24.694], [0.695, 7.499, 18.614], [8.157, 7.796, 16.132], [1.826, 2.606, 17.075], [6.234, 0.349, 22.88], [3.508, 3.844, 22.683], [0.98, 3.846, 22.878], [4.761, 7.346, 24.268], [4.071, 2.32, 13.93], [7.349, 9.098, 23.174], [2.096, 2.098, 23.165], [0.269, 1.954, 15.725], [5.907, 2.097, 24.694], [6.307, 5.536, 17.12], [0.137, 9.14, 19.555], [6.929, 3.127, 14.426], [4.761, 0.346, 24.266], [10.013, 3.846, 24.272], [9.971, 8.184, 15.586], [1.069, 8.622, 16.898], [0.983, 7.346, 22.88], [6.234, 7.348, 22.882], [3.106, 3.694, 20.46], [4.761, 3.846, 24.267], [5.908, 5.596, 24.695], [8.092, 4.431, 10.631], [9.518, 1.167, 17.381], [4.676, 5.216, 20.212], [7.348, 2.098, 23.172], [3.466, 2.095, 24.636], [3.468, 5.598, 24.637], [0.661, 5.595, 24.692], [10.013, 7.346, 24.272], [7.809, 9.098, 21.109], [8.11, 7.266, 20.378], [3.51, 7.342, 22.681], [7.42, 2.189, 21.105], [2.384, 9.381, 21.09], [8.758, 3.845, 22.69], [7.348, 5.597, 23.174], [5.908, 9.099, 24.694], [4.316, 10.438, 20.69], [0.892, 6.568, 14.795], [2.746, 6.068, 12.71], [9.4, 1.349, 13.484], [9.849, 3.08, 17.802], [9.946, 1.297, 19.992], [0.626, 7.09, 12.45], [3.592, 5.71, 15.031], [6.194, 0.13, 19.65], [3.031, 0.869, 12.831], [7.91, 4.034, 16.683], [3.194, 9.628, 16.859], [3.539, 1.715, 16.645], [5.559, 1.327, 15.218], [9.546, 4.66, 15.27], [3.891, 10.217, 14.84], [4.208, 7.675, 16.5], [10.444, 6.26, 17.1], [9.865, 3.856, 20.155], [6.124, 8.184, 12.601], [2.057, 1.986, 21.035], [8.248, 2.983, 12.661], [5.257, 5.65, 12.452], [9.69, 10.264, 15.68]]}, "structure_after_r2SCAN": {"cell_angstrom": [10.5, 10.5, 30.0], "elements": "O O O Si O O Si O O Si Si Si O O Si Si O Si O Si O Si Si Si O O Si O Si O O O Si Si O O Si O O Si O O Si O O O O O O O O O O Si O Si Si O O Si O O O O O O O O Si O O O O Hf Hf O O O O O O O O Hf Hf O O Hf O O O Hf O O O O Hf Hf O O O O Hf O Hf O O O Hf O Hf Hf O O O O O Hf Hf Hf O O O Hf Hf O O Hf O Hf O O O Hf O Hf O O O O Hf O Hf O O O O O Th Sr O Th Th Th O Th O O O O Sr O O Th O O", "tags": "0110111100111100010000100000110111010111101111010000110011100111100010102121122122212112121111111122221112222122121112211221221112222211211222111111111111111111111111", "positions_angstrom": [[9.99, 1.163, 5.502], [7.438, 9.694, 11.05], [3.691, 4.824, 10.321], [6.334, 0.602, 7.292], [0.109, 8.634, 9.402], [10.17, 4.323, 12.452], [0.708, 3.685, 11.414], [1.496, 9.258, 11.589], [8.33, 4.993, 7.995], [7.31, 4.896, 9.259], [10.436, 1.574, 9.35], [4.148, 8.607, 9.885], [9.794, 8.342, 13.467], [10.328, 2.799, 10.379], [10.016, 8.405, 7.883], [2.273, 7.023, 7.112], [2.165, 5.665, 6.214], [8.172, 6.022, 11.14], [5.89, 4.426, 8.578], [10.462, 2.546, 6.291], [2.137, 4.033, 8.284], [7.879, 7.685, 6.069], [6.201, 9.216, 18.212], [8.198, 4.75, 6.378], [9.816, 9.944, 7.382], [5.176, 10.099, 6.74], [4.969, 8.501, 6.962], [7.59, 0.715, 6.274], [6.115, 9.573, 11.965], [7.111, 6.398, 9.941], [8.616, 7.689, 7.506], [5.389, 9.397, 16.832], [6.171, 6.553, 13.032], [10.028, 0.464, 14.592], [2.608, 6.528, 8.637], [7.248, 1.811, 10.913], [9.007, 10.452, 6.057], [5.507, 6.328, 14.439], [6.02, 0.18, 13.12], [7.662, 0.495, 10.094], [6.391, 7.565, 18.429], [3.49, 7.952, 6.518], [-0.083, 4.921, 15.438], [7.693, 6.014, 12.709], [9.204, 0.621, 9.664], [9.553, 6.72, 10.954], [8.546, 9.016, 5.305], [1.823, 2.719, 12.05], [6.987, 0.029, 8.657], [0.841, 7.789, 7.161], [8.214, 6.169, 5.535], [1.482, 3.083, 5.931], [3.852, 7.361, 10.864], [3.889, 5.889, 11.529], [6.249, 7.796, 6.224], [5.566, 3.624, 7.179], [2.398, 5.115, 9.418], [7.23, 1.481, 16.558], [1.219, 0.642, 9.697], [2.477, 4.132, 6.699], [10.492, 2.224, 7.874], [1.062, -0.046, 14.379], [4.804, 9.71, 10.93], [2.76, 9.198, 9.302], [0.57, 0.402, 17.738], [5.664, 2.043, 7.492], [4.088, 3.887, 6.551], [4.992, 8.235, 8.551], [1.334, 9.545, 10.001], [6.736, 4.058, 6.131], [1.198, 5.028, 10.516], [9.41, 3.754, 5.948], [2.911, -0.281, 22.485], [7.674, -0.112, 20.341], [1.498, 4.975, 22.97], [6.774, 3.351, 18.686], [4.292, 7.913, 20.406], [8.119, 1.477, 24.45], [8.121, 8.473, 24.451], [1.587, 4.89, 20.905], [0.383, -0.274, 22.685], [5.634, 3.227, 22.685], [0.061, 8.476, 24.497], [5.641, 7.034, 16.34], [9.415, -0.275, 24.077], [2.682, -0.595, 18.802], [7.712, 9.852, 18.271], [1.499, 8.475, 22.97], [4.164, 1.902, 20.166], [8.12, 4.977, 24.452], [1.893, 6.664, 18.781], [0.716, -0.329, 19.675], [9.049, 5.966, 19.398], [1.244, 4.012, 15.741], [6.709, 5.001, 20.866], [1.545, 3.149, 18.621], [3.019, 6.373, 20.347], [5.687, 3.247, 20.22], [8.162, 6.72, 22.492], [2.869, 8.473, 24.443], [8.163, -0.279, 22.494], [0.061, 1.476, 24.498], [0.054, 6.97, 18.304], [7.593, 7.431, 15.782], [1.27, 2.244, 16.906], [5.635, -0.272, 22.684], [2.91, 3.223, 22.487], [0.382, 3.225, 22.682], [4.162, 6.725, 24.072], [3.878, 2.21, 13.978], [6.751, 8.477, 22.978], [1.497, 1.477, 22.969], [-0.355, 1.659, 15.699], [5.309, 1.476, 24.498], [5.694, 5.132, 16.757], [-0.452, 8.604, 19.31], [6.678, 2.955, 14.419], [4.162, -0.275, 24.07], [9.415, 3.225, 24.076], [9.438, 7.854, 15.322], [0.471, 8.148, 16.67], [0.384, 6.725, 22.684], [5.636, 6.727, 22.686], [2.547, 3.089, 20.292], [4.162, 3.225, 24.071], [5.309, 4.975, 24.499], [8.05, 4.381, 10.64], [8.986, 0.799, 17.351], [4.063, 4.626, 20.051], [6.749, 1.477, 22.976], [2.868, 1.474, 24.44], [2.87, 4.977, 24.442], [0.062, 4.974, 24.496], [9.415, 6.725, 24.076], [7.232, 8.491, 20.901], [7.414, 6.685, 20.111], [2.912, 6.721, 22.485], [6.844, 1.596, 20.893], [1.796, 8.769, 20.88], [8.16, 3.224, 22.494], [6.75, 4.976, 22.978], [5.309, 8.478, 24.498], [3.713, 9.774, 20.464], [0.282, 6.229, 14.522], [2.779, 5.881, 12.699], [9.332, 1.104, 13.289], [9.329, 2.729, 17.768], [9.358, 0.746, 19.722], [0.647, 7.061, 12.393], [3.583, 4.677, 14.754], [5.602, -0.464, 19.489], [2.633, 0.762, 12.91], [7.554, 3.792, 16.587], [2.594, 9.375, 16.431], [2.927, 1.288, 16.481], [5.41, 1.016, 15.098], [9.124, 4.116, 14.869], [3.676, 10.031, 14.474], [3.656, 7.429, 16.209], [9.802, 5.687, 16.777], [9.448, 3.373, 20.108], [6.092, 8.081, 12.58], [1.454, 1.388, 20.828], [8.193, 2.933, 12.755], [5.345, 5.512, 12.084], [9.142, 9.941, 15.554]]}, "run_times": ["melt and quench of 2 cells with the learned potential PET-MAD, 64 runs (166 atoms): 2,112 to 5,669 s each on 4 vCPUs (AMD EPYC, Intel Xeon).", "r²SCAN relaxation, 128 runs (166 atoms): 172 to 1,540 s each on 16 vCPUs (AMD EPYC, Intel Xeon).", "HSE06 single point, 4 runs (166 atoms): 456 to 964 s each on 16 vCPUs (AMD EPYC, Intel Xeon)."]}